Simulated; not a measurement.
{"formula": "Fe3Te3O9(TeO3)", "space_group": "P2_1/c", "property": "refractive index and optical absorption", "method": {"name": "r²SCAN+U by independent particles, moved to HSE06's gap, without excitons, local fields, phonons or spin–orbit coupling", "program": "dft", "known_error": "We have no test on magnets, and in our tests on 54 other crystals with direct gaps over 1.2 eV, it missed the refractive index measured below the gap by 3% on average."}, "notes": ["In a magnet one shift for all transitions is crude, and those within an ion's own shell, which colour many such crystals, are missing. If p, d or f levels of Te form a band edge, spin–orbit coupling mixes them, which can brighten a weak or forbidden transition, though not one that parity forbids, and can shrink the spread between polarisations.", "The onsets share the error of HSE06's gap. In our tests on 44 magnetic insulators of 3d metals, HSE06 missed the measured gap, mostly an edge of absorption, by 0.7 eV on average, and was usually too wide.", "Coordinates of k are in the reciprocal axes of the conventional cell.", "The remaining notes are on the crystal's structure and ground state.", "In our tests on oxides, the gap in r²SCAN with a U missed measured ones by 0.5 eV on average, and was about as often too wide as too narrow.", "r²SCAN+U can choose the wrong magnetic order, or give one to a crystal that really has none."], "caution": "Some of these results are doubtful; see the notes after them.", "structure": {"cell": {"a": 9.196, "b": 7.415, "c": 15.847, "beta": 108.14}, "sites": [["Fe", "4e", 0.0771, 0.1235, 0.096], ["Fe", "4e", 0.173, 0.6328, 0.8024], ["Fe", "4e", 0.1831, 0.1307, 0.8056], ["Te", "4e", 0.0504, 0.622, 0.1354], ["Te", "4e", 0.3191, 0.6275, 0.5096], ["Te", "4e", 0.3347, 0.1418, 0.5322], ["Te", "4e", 0.4826, 0.1096, 0.2539], ["O", "4e", 0.0268, 0.6083, 0.6691], ["O", "4e", 0.0395, 0.1576, 0.6727], ["O", "4e", 0.1167, 0.6113, 0.5098], ["O", "4e", 0.1234, 0.1263, 0.5035], ["O", "4e", 0.1399, 0.1169, 0.3356], ["O", "4e", 0.1743, 0.6178, 0.264], ["O", "4e", 0.3019, 0.6835, 0.9268], ["O", "4e", 0.307, 0.071, 0.9327], ["O", "4e", 0.3211, 0.1692, 0.1134], ["O", "4e", 0.345, 0.5746, 0.7553], ["O", "4e", 0.3792, 0.5525, 0.1179], ["O", "4e", 0.3808, 0.2016, 0.79]], "relaxed_in": "r²SCAN+U (U = 2.5 eV on Fe)", "starting_structure": "a calculated one from the Materials Project"}, "values": {"refractive_index_at_long_wavelengths": 2.24, "electronic_permittivity": 5.0, "refractive_index_at_589_nm": 2.37, "refractive_index_at_589_nm_by_polarisation": {"at 25° from a": 2.25, "at 43° from c": 2.39, "along b": 2.46}, "birefringence_at_long_wavelengths": 0.163, "birefringence_at_589_nm": 0.212, "abbe_number": null, "onset_of_direct_absorption_at_1_per_μm_eV": 2.86, "onset_above_band_gap_eV": 0.9, "onset_of_direct_absorption_at_10_per_μm_eV": 3.27, "direct_absorption_at_589_nm_per_μm": 0.52, "efficiency_of_an_ideal_solar_cell_0.5_μm_thick_by_direct_absorption_percent": 9.4}, "ground_state": {"method": "r²SCAN+U", "program": "dft", "energy_above_hull_meV_per_atom": 9, "magnetic_order": "antiferromagnetic"}, "notes_on_the_results": {"notes": ["Every transition is moved up by 0.49 eV, which makes the least direct gap 1.97 eV, as in HSE06. That is also its band gap, to within 0.02 eV.", "The transition across r²SCAN+U's least direct gap, at a point near k = (0.39, 0, −0.44), is forbidden or nearly so: its Kane energy 2|p|²/m is under 0.01 eV. The first transition at that point whose mean Kane energy is 1 eV or more lies 2.73 eV higher.", "Direct absorption that is under 1 per μm, but can still matter in a thick piece, begins at the least direct gap of 1.97 eV.", "Some polarisation reaches 1 per μm at 2.14 eV, and each has done so by 2.68 eV. But they don't all reach it at once until 3.04 eV.", "Up to 9 eV, the mean ε₂, smoothed by 0.1 eV, has a peak of 6.4 at 6.5 eV.", "Light of 589 nm lies above the direct gap, so the index there is the real part of a complex one, which we haven't tested and which can change fast with the wavelength. The mean index rises by 0.1038 from 656 to 486 nm, for an Abbe number of 13.2, which doesn't count, since the crystal absorbs at or near those wavelengths.", "Sunlight (AM1.5G) offers 15.4 mA/cm² above the band gap of 1.96 eV, of which a film 500 nm thick on a mirror, with no reflection at its front, absorbs 6.2. With only the radiative loss of a perfect absorber with that gap, a film's efficiency would be 9.4%."]}, "run_times": {"this_property": ["HSE06 single point with band energies, 2 runs (76 atoms, 9 k-points, bands at 3 k-points, spin-polarised): 3.0 to 5.5 min each on 32 vCPUs (AMD EPYC).", "PBEsol+U single point, 2 runs (76 atoms, 4 k-points, spin-polarised): 74 to 87 s each on 4 vCPUs (AMD EPYC).", "PBEsol+U search for the lowest filling of the orbitals (76 atoms, 4 k-points, spin-polarised, light settings): 3.8 min on 16 vCPUs (AMD EPYC).", "r²SCAN+U single point with independent-particle optics (76 atoms, 48 k-points, 649 bands, k·p interpolation between the k-points, spin-polarised): 9.8 min on 16 vCPUs (AMD EPYC).", "r²SCAN+U single point with independent-particle optics (76 atoms, 48 k-points, 1 k-point for the optics, 156 empty bands, spin-polarised): 34 min on 16 vCPUs (AMD EPYC).", "Together these used 17 vCPU-hours."]}}